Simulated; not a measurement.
{"formula": "MgPd3", "space_group": "Fm-3m", "property": "optical response and colour of a metal", "method": {"name": "r²SCAN", "program": "dft", "known_error": "In our tests on 21 metals, its reflectance near 633 nm missed the measured one by 4 percentage points in the median, but by 19 to 28 in copper, TiN and AuAl₂, and in an earlier test by 38 in VN."}, "notes": ["The spectrum is that of independent particles, without local fields or spin–orbit coupling. The free electrons' damping isn't calculated, but taken as 0.1 eV. The transitions between bands are smeared by 0.1 eV, and their lifetimes, which would smooth peaks and dips, are left out.", "A reflectance is a flat surface's at normal incidence, and the colour is that of its mirror reflection in daylight. They and ε are means over polarisations. The film is free-standing and has that mean ε, and the sunlight is AM1.5G. The sphere is far smaller than the wavelength, and a value for a range is a mean over photon energy.", "The lowest plasmon is taken as the first energy at which ε₁ rises through zero with an ε₂ under 2, or under 5 if that zero is sharp. The strongest peak of energy loss can lie far higher."], "caution": "The crystal's structure or ground state is in some doubt; see the notes after the results.", "structure": {"cell": {"a": 6.26}, "sites": [["Mg", "4a", 0, 0, 0], ["Pd", "4b", 0.5, 0.5, 0.5], ["Pd", "8c", 0.25, 0.25, 0.25]], "relaxed_in": "r²SCAN", "starting_structure": "a calculated one from the Alexandria database"}, "values": {"unscreened_plasma_energy_of_free_electrons_eV": 2.73, "lowest_plasmon_eV": 6.9, "interband_onset_eV": null, "reflectance_percent": {"450 nm": 54, "550 nm": 61, "633 nm": 64, "650 nm": 63}, "permittivity_at_633_nm": {"ε1": -8.2, "ε2": 26}, "interband_ε2": {"0.5 eV": 68, "0.75 eV": 54, "1 eV": 39, "1.25 eV": 26, "1.5 eV": 25, "2 eV": 24, "3 eV": 11, "5 eV": 5.1}, "plasmonic_quality_−ε1/ε2_at_633_nm": 0.31, "colour_CIELAB": {"L*": 82, "a*": 0, "b*": 7, "C*": 7}, "sunlight_absorbed_by_an_opaque_piece_percent": 39, "daylight_through_a_10_nm_film_percent": 23, "absorption_of_a_small_sphere_in_water_um2_per_um3": {"400 to 700 nm": 18, "700 to 1350 nm": 5.0}, "mean_interband_ε2_from_800_to_2500_nm": 39}, "ground_state": {"method": "r²SCAN", "program": "dft", "energy_above_hull_meV_per_atom": 43, "magnetic_order": "none"}, "notes_on_the_results": {"notes": ["The mean ε₁ first rises through zero at 1.39 eV, but with an ε₂ of 25 that is too damped to count as a plasmon. The lowest zero that is sharp, or has little loss, is the plasmon at 6.90 eV.", "The mean ε₂ of the transitions between bands is already over 1 at 0.3 eV, the lowest energy that is looked at, so no onset is given. A clear window, in which it stays under 1 just above the plasmon, is looked for only where the plasmon lies under 5 eV.", "The absorption of a small sphere of it in water has no strong, clear peak between 0.5 and 5 eV, but rises to 103 μm² per μm³ by 5 eV. The sphere's plasmon needs ε₁ near −3.5 and a small ε₂.", "The remaining notes are on the crystal's structure and ground state.", "The crystal lies 43 meV per atom above another structure of this formula, one from the Materials Project in space group I4/mmm."]}, "run_times": {"this_property": ["r²SCAN single point with independent-particle optics (4 atoms, 1,024 k-points, 67 bands, k·p interpolation between the k-points): 13 s on 4 vCPUs (AMD EPYC)."]}}